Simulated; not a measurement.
{"formula": "KAg2AmTe4", "space_group": "I4mm", "property": "magnetic ground state among collinear orders", "method": {"name": "r²SCAN+rVV10", "program": "dft", "known_error": "On compounds of Ce, Yb and the actinides in our tests, it told rightly whether a magnet has a net moment or is an antiferromagnet in 29 of 41, and gave moments to 30 of 43 that have no magnetic order."}, "notes": ["The moments are spins alone, and a site's is that within a sphere whose radius is about 0.4 of its atom's shortest bond.", "A label such as Te1 counts that element's sites, in the structure's order.", "The values with spin–orbit coupling rest on a further run, with no atom moved and the spins started along c. All the others leave it out.", "The polarisation is averaged over about 0.1 eV.", "Nearly all the compounds of Am from which the hull is built are copies of like elements' compounds, so a missing competing phase is likelier than usual.", "A partly filled 5f shell has several states in r²SCAN, and a calculation can end in one that is up to 0.1 eV per atom above the lowest, with another gap and another ranking of the magnetic orders. In our tests, r²SCAN's volumes for metals with moments on americium ran from 4 to 15% too large. In our tests against measurement, r²SCAN bound trivalent americium too weakly, by about 0.8 eV for each Am atom, and tetravalent by 0.4. So it can make americium divalent where it really isn't.", "The moments on americium are the spins alone, without the orbital moment. In trivalent americium, the usual kind, the orbital moment cancels the spin, so americium may really have no moment.", "DFT can miss strong correlation in the 5f bands of americium, so the real states at the Fermi level may be quite different.", "r²SCAN+rVV10 can give a metal moments that are too large, or that the real one lacks, and can choose the wrong order."], "caution": "Some of these results are doubtful; see the notes after them.", "values": {"magnetic_order": "ferromagnetic", "kind_of_order_is_decided_in_this_method": false, "net_moment_μB_per_formula_unit": 6.74, "magnetisation_T": 0.34, "site_moments_μB": {"Am": 6.57, "Te1": -0.06}, "spin_polarisation_at_fermi_level_percent": 80, "with_spin_orbit": {"sizes_of_spin_moments_μB": {"Am": 6.31}, "net_spin_moment_μB_per_formula_unit": 6.4}, "without_it_on_the_same_k_points": {"sizes_of_spin_moments_μB": {"Am": 6.54}, "net_spin_moment_μB_per_formula_unit": 6.53}, "list_of_orders": [{"order": "parallel spins", "energy_meV_per_magnetic_atom": 0}, {"order": "spins opposed in none of the Am–Am pairs at 4.46 Å, none at 6.31 Å and all at 11.90 Å", "energy_meV_per_magnetic_atom": 0.2}, {"order": "spins opposed in half of the Am–Am pairs at 4.46 Å, half at 6.31 Å and 1/4 at 11.90 Å", "energy_meV_per_magnetic_atom": 8.6}, {"order": "spins opposed in half of the Am–Am pairs at 4.46 Å, all at 6.31 Å and half at 11.90 Å", "energy_meV_per_magnetic_atom": 8.7}]}, "structure": {"cell": {"a": 4.46, "c": 22.952}, "sites": [["K", "2a", 0, 0, 0], ["Ag", "4b", 0, 0.5, 0.139], ["Am", "2a", 0, 0, 0.7661], ["Te", "2a", 0, 0, 0.2232], ["Te", "2a", 0, 0, 0.5635], ["Te", "4b", 0, 0.5, 0.3734]], "relaxed_in": "r²SCAN+rVV10", "starting_structure": "a calculated one, made by putting other elements into a structure from the Materials Project or the Crystallography Open Database, with its cell estimated from like compounds, by learned potentials and a fit to DFT's volumes"}, "ground_state": {"method": "r²SCAN+rVV10", "program": "dft", "energy_above_hull_meV_per_atom": 2}, "notes_on_the_results": {"notes": ["By their coarse meshes of k-points, the list's energies can be several meV off.", "The magnetic order is undecided, since the lowest states are too close to rank with confidence. One of them has opposed spins and no net moment, and the values are for another. The pairs that Te bridges at over 140° are Am–Te–Am at 6.31 Å (145°).", "This is the lowest state found from nine collinear starts. The list's distances and energies, per Am, are from rougher runs with fewer k-points, on the structure relaxed from parallel spins. With the full k-points, and relaxed only where that promised a gain, the best other state lies 0.6 meV per Am higher. The list leaves out further states, from +17.4 up."]}}